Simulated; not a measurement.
{"formula": "C6H16Br4CuN2", "space_group": "P-1", "property": "magnetic ground state among collinear orders", "method": {"name": "r²SCAN+rVV10", "program": "dft", "known_error": "On insulators without a U in our tests, it told rightly whether a magnet has a net moment or is an antiferromagnet in 124 of 135, missed measured ordered moments by 0.4 μB on average, and gave an order to 9 of 22 that really have none. Its competing phases and elements may have used any of our builds. Put on one zero, their energies agreed within 0.13 meV per atom in nine of ten, but about one magnetic run in fifty ended in another state."}, "notes": ["The moments are spins alone, and a site's is that within a sphere whose radius is about 0.4 of its atom's shortest bond.", "A label such as Br1 counts that element's sites, in the structure's order.", "r²SCAN binds monovalent Cu in halides too weakly against divalent Cu and the metal, by 0.3 to 0.5 eV for each Cu atom in our tests against measurement. So it makes the real CuCl, CuBr and CuI unstable, and halides with less Cu too stable.", "Without a U, the gap in r²SCAN+rVV10 of a compound with moments on an open d shell can be several times too narrow."], "caution": "Some of these results are doubtful; see the notes after them.", "structure": {"cell": {"a": 7.012, "b": 7.049, "c": 13.511, "alpha": 92.74, "beta": 98.13, "gamma": 90.11}, "sites": [["N", "2i", 0.0142, 0.4246, 0.0973], ["N", "2i", 0.4414, 0.0256, 0.5971], ["H", "2i", 0.0641, 0.3192, 0.1451], ["H", "2i", 0.0562, 0.4753, 0.8622], ["H", "2i", 0.048, 0.7752, 0.0219], ["H", "2i", 0.156, 0.2971, 0.5968], ["H", "2i", 0.1956, 0.3927, 0.4831], ["H", "2i", 0.2187, 0.0353, 0.4775], ["H", "2i", 0.2608, 0.3952, 0.0276], ["H", "2i", 0.2773, 0.5736, 0.1266], ["H", "2i", 0.261, 0.8576, 0.8991], ["H", "2i", 0.3686, 0.6309, 0.9056], ["H", "2i", 0.3442, -0.0056, 0.6453], ["H", "2i", 0.3809, 0.4038, 0.588], ["H", "2i", 0.4039, 0.7956, 0.0109], ["H", "2i", 0.3991, 0.2207, 0.3694], ["H", "2i", 0.4037, 0.7508, 0.5322], ["H", "2i", 0.4521, 0.8864, 0.3635], ["Cu", "2i", 0.0298, 0.9229, 0.2491], ["C", "2i", 0.1264, 0.6618, 0.9873], ["C", "2i", 0.1847, 0.5109, 0.0615], ["C", "2i", 0.2634, 0.3171, 0.5472], ["C", "2i", 0.3005, 0.741, 0.9479], ["C", "2i", 0.3379, 0.1288, 0.5107], ["C", "2i", 0.4754, 0.1575, 0.4356], ["Br", "2i", 0.095, 0.7982, 0.6785], ["Br", "2i", 0.2075, 0.6623, 0.322], ["Br", "2i", 0.263, 0.2379, 0.8175], ["Br", "2i", 0.2767, 0.064, 0.1721]], "relaxed_in": "r²SCAN+rVV10", "starting_structure": "a measured one from the Crystallography Open Database"}, "values": {"magnetic_order": "antiferromagnetic", "kind_of_order_is_decided_in_this_method": false, "net_moment_μB_per_formula_unit": 0.0, "site_moments_μB": {"Cu": [0.51, -0.51], "Br1": [0.08, -0.08], "Br2": [0.07, -0.07], "Br3": [0.07, -0.07], "Br4": [0.08, -0.08]}, "list_of_orders": [{"order": "the ground state's order (spins opposed in all of the Cu–Cu pairs at 6.82 Å, all at 6.89 Å, none at 7.01 Å and none at 7.05 Å)", "energy_meV_per_magnetic_atom": -0.2}, {"order": "spins opposed in all of the Cu–Cu pairs at 6.82 Å, none at 6.89 Å, all at 7.01 Å and none at 7.05 Å", "energy_meV_per_magnetic_atom": -0.1}, {"order": "spins opposed in none of the Cu–Cu pairs at 6.82 Å, all at 6.89 Å, none at 7.01 Å and none at 7.05 Å", "energy_meV_per_magnetic_atom": -0.1}, {"order": "spins opposed in all of the Cu–Cu pairs at 6.82 Å, none at 6.89 Å, none at 7.01 Å and none at 7.05 Å", "energy_meV_per_magnetic_atom": -0.1}, {"order": "parallel spins", "energy_meV_per_magnetic_atom": 0}]}, "ground_state": {"method": "r²SCAN+rVV10", "program": "dft", "energy_above_hull_meV_per_atom": 77}, "notes_on_the_results": {"notes": ["By their coarse meshes of k-points, the list's energies can be several meV off.", "The lowest orders that were compared lie within 1 meV per magnetic atom of each other, so in this method the crystal would order only below about 10 K, if at all, unless other pairs of spins couple more strongly.", "The magnetic order is undecided, since the lowest states are too close to rank with confidence. One of them has a net moment of 1.0 μB per formula unit, and the values are for another. Spins are opposed in all of the Cu–Cu pairs at 6.82 Å and in all at 6.89 Å. The spins form alternating (001) layers, 6.7 Å apart. With its spins parallel, the net moment is 1.00 μB per formula unit, which counts the spin outside the spheres too.", "This is the lowest state found from 17 collinear starts. The list's distances and energies, per Cu, are from rougher runs with fewer k-points, on the structure relaxed from parallel spins. With the full k-points, and relaxed only where that promised a gain, this state lies 0.2 meV per Cu below parallel spins. Relaxing this order promised next to no gain, so its structure is the one to which the parallel start relaxed. In the rougher runs, an opposed order at +0.1 meV per Cu has a gap in r²SCAN+rVV10 that is 0.11 eV wider than parallel spins'. The list leaves out further states, from −0.1 up."]}}